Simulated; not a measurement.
{"kind": "a ferroelectric domain wall's energy and its barrier to moving", "material": "ZrO₂", "phase": "the polar orthorhombic phase (Pca2₁), with its long axis a, its polar and spacer layers of oxygen stacked along b, and its polar axis c. Its non-polar parent is taken as the cubic fluorite", "condition": "a bulk crystal strained across its polar axis, by 0% along a and −1.5% along b, with c relaxed, as in a film", "wall": "180° wall on (010), with the tetragonal pattern reversed and the polar layers in register, which is locally Pbca", "domains": "B is A under the operation (a,b,−c) about a cation's site of the cubic fluorite. The tetragonal pattern is the oxygen columns' alternating shift along a.", "route": "As the wall moves, each oxygen stays within its own tetrahedron of cations. A layer at the wall can shear into the monoclinic phase, which may be lower, and isn't counted as a form of this wall.", "method": "Plane-wave PAW DFT at 0 K, with no applied field and no zero-point energy, in our DFT code, whose builds are named with the runs below. The main method is r²SCAN+rVV10, on whose forces the structures were relaxed. The periodic cell has 132 sites and two walls, and is 55 Å long. Its first two vectors are the single domain's, and its third was free, under that domain's own stress, so that the energies are enthalpies. The two domains were joined at a plane and relaxed, from 1 start. The learned potential PET-MAD then relaxed 15 shaken or shifted copies of one wall, and found no other low form that passed our tests, which bar a sheared one. The step is a climbing elastic band of 11 images, on which one wall moves by 4.98 Å to its next like place, everywhere at once. PET-MAD relaxed 4 starting paths, and DFT 2 of them, with steps that the potential proposed. The barrier counts from the wall's own form, and a band can pass a monoclinic layer that lies lower than its images show. For those starts and steps, a rough term for long-range electric fields was added to the potential. All that was done again in r²SCAN and PBEsol, each from its own relaxed crystal. The values in LDA and HSE06 are single points on the main method's structures, stretched to each one's own lattice, which tend to agree better than separate relaxations would. Our DFT code's energies are on a 4×4×1 k-mesh through Γ, where the relaxations had it shifted, at a cutoff of 540 eV (510 in HSE06). Its search for lower electronic states was on for each of those points, which were closed shells, without spin. A real wall moves far more easily, by small nuclei and with the help of heat.", "numerical_checks": "In a few early wurtzites and PbTiO₃, VASP's wall energies and barriers on the same structures lay within 3% of these. In 19 walls a search three times as wide changed no energy by over 0.1%, and lowered no barrier by over 3.4 mJ/m² (7%). In short cells of 17 wurtzites and PbTiO₃ the RPA's wall energies lay 3 to 14% over r²SCAN's, and its barriers within 9%. In AgI, CuI and CuBr its energies were 25 to 290% higher, and its barriers up to 41%. In nine fluorites its energies lay within 3%, but for the Pbca wall's, which were about 10 mJ/m² (35 to 71%) lower, and its barriers were up to 54% higher. In longer cells GaN's values moved by under 1%, and the energy and barrier of PbTiO₃'s 90° wall by 1.5 and 11%.", "series": ["The 180° wall on (010), with the tetragonal pattern reversed and the polar layers in register, which is locally Pbca, moving so that each oxygen stays within its own tetrahedron of cations, in bulk ZrO₂ that is strained across its polar axis, changing the strain along b"], "lab_check": "No measured wall energy, barrier or binding energy was found for HfO₂ or ZrO₂, so these values are unchecked. Of the first twelve 180° walls calculated in Hf₀.₅Zr₀.₅O₂, the main method's lowest is the one that is locally Pbca, which is the one that has been imaged (PMC8814215). That is a weak test, since earlier calculations agree. A preprint's line scans find more La at two of HfO₂'s walls than in the domains (arXiv:2603.15041), and our mark, set beforehand, was that La paired with a vacancy binds by over 0.05 eV at more than half of the walls. It does so at four of the six that were calculated, one of them by only 0.07 eV, and the other two give no binding, since the vacancy hops. That too is weak, as it tests only a sign, and our rule for telling a hop was settled after those runs.", "doubts": ["Some of these results are doubtful; see the notes after them."], "wall_energy_mJ_per_m2": {"r²SCAN+rVV10": -40.9, "r²SCAN": -29.3, "PBEsol": -33.8, "LDA": -41.7, "HSE06": -21.8}, "barrier_to_one_step_mJ_per_m2": {"r²SCAN+rVV10": 502.9, "r²SCAN": 486.0, "PBEsol": 479.4, "LDA": 461.6, "HSE06": 463.7}, "agreement": "The methods agree on the sign of the wall's energy, and span 48% of the largest value. The methods agree on the sign of the barrier, and span 8% of the largest value.", "frame": "The wall lies in the xy plane, with the domain A above it and B below, and a step moves it upwards, so that B grows. From the non-polar parent, A's cations are shifted against its anions towards +x, and B's towards −x, and at a 90° wall both towards +z as well. A row is a line of atoms along x.", "in_r²SCAN+rVV10": {"single_domain": {"lattice_Å": {"a": 5.271, "b": 4.984, "c": 5.109}, "tensile_stress_GPa": {"a": -1.7, "b": -5.1, "c": 0.0}, "change_of_polarisation_as_the_wall_passes_by_Berry_phases_µC_per_cm2": 113.4}, "expansion_across_the_wall_pm": -4, "offset_of_A's_cation_lattice_from_B's_along_x_and_y_pm": [-9, 0], "rows_across_the_wall": {"columns": "element, height above the wall (Å), shift along x (Å) from the middle of its four cations in the cubic parent", "rows": ["O -7.5 0.601", "O -7.5 0.602", "O -5.0 0.000", "O -5.0 -0.001", "O -2.5 0.629", "O -2.5 0.641", "O 0.0 0.016", "O 0.0 -0.014", "O 2.5 -0.643", "O 2.5 -0.630", "O 5.0 0.001", "O 5.0 0.000", "O 7.5 -0.602", "O 7.5 -0.600"]}, "bonds_and_charges": {"about": "An ion's neighbours are the counter-ions within 1.27 times the mean of its three shortest bonds.", "in_a_domain": {"O": {"least_and_most_Bader_charge": [-1.35, -1.34]}, "Zr": {"ions_by_number_of_neighbours": {"7": 4}, "shortest_mean_longest_bond_Å": [2.024, 2.154, 2.238], "least_and_most_Bader_charge": [2.69, 2.69]}}, "within_2.9_Å_of_the_wall": {"O": {"least_and_most_Bader_charge": [-1.35, -1.34]}, "Zr": {"ions_by_number_of_neighbours": {"7": 4}, "shortest_mean_longest_bond_Å": [2.024, 2.152, 2.223], "least_and_most_Bader_charge": [2.69, 2.69]}}, "the_same_at_the_top_of_the_step": {"O": {"least_and_most_Bader_charge": [-1.36, -1.32]}, "Zr": {"ions_by_number_of_neighbours": {"7": 2, "8": 2}, "shortest_mean_longest_bond_Å": [2.038, 2.191, 2.549], "least_and_most_Bader_charge": [2.68, 2.71]}}}, "step": {"wall's_area_in_the_cell_Å2": 26.9, "images'_energies_meV": [0, 67, 317, 666, 845, 566, 251, 573, 845, 658, 310, 75, 0], "share_of_the_step's_dipole_by_formal_charges": [0.0, 0.06, 0.15, 0.27, 0.39, 0.5, 0.5, 0.5, 0.61, 0.74, 0.85, 0.94, 1.0], "furthest_move": "O, by 1.84 Å", "order": "The cell's 2 moving rows go one after another.", "field_that_would_tilt_every_image_below_the_start_to_first_order_MV_per_cm": 26.0}}, "in_r²SCAN": {"lattice_Å": {"a": 5.286, "b": 4.996, "c": 5.123}, "tensile_stress_GPa": {"a": -1.6, "b": -5.1, "c": 0.0}, "change_of_polarisation_as_the_wall_passes_by_Berry_phases_µC_per_cm2": 109.1}, "in_PBEsol": {"lattice_Å": {"a": 5.256, "b": 4.974, "c": 5.097}, "tensile_stress_GPa": {"a": -1.7, "b": -4.9, "c": 0.0}, "change_of_polarisation_as_the_wall_passes_by_Berry_phases_µC_per_cm2": 114.6}, "band_edges": {"about": "On the k-mesh, with the potentials lined up in the middles of the domains.", "r²SCAN+rVV10": {"gap_of_a_single_domain_eV": 4.375, "gap_of_the_cell_with_walls_eV": 4.333, "shifts_of_its_valence_and_conduction_edges_eV": [0.0, -0.05]}, "HSE06": {"gap_of_a_single_domain_eV": 5.496, "gap_of_the_cell_with_walls_eV": 5.453, "shifts_of_its_valence_and_conduction_edges_eV": [0.0, -0.05]}}, "structure_in_r²SCAN+rVV10": {"about": "The atoms within 5.5 Å of the plane where the domains were joined, in Å.", "cell": [[5.109, 0.0, 0.0], [0.0, 5.271, 0.0], [-0.001, 0.0, 54.744]], "atoms": ["O 1.321 1.393 -4.753", "O 3.876 1.243 -4.753", "O 1.320 4.032 -5.180", "O 3.875 3.877 -5.180", "Zr 0.046 2.810 -3.816", "Zr 2.600 -0.174 -3.816", "O 1.942 0.664 -2.088", "O 4.495 1.972 -2.088", "O 1.953 3.302 -2.869", "O 4.508 4.605 -2.868", "Zr 0.024 0.180 -1.139", "Zr 2.579 2.455 -1.139", "O 1.296 1.381 0.232", "O 3.850 1.253 0.232", "O 1.265 3.891 -0.233", "O 3.820 4.015 -0.233", "Zr -0.020 2.815 1.138", "Zr 2.535 -0.181 1.137", "O 0.604 1.970 2.868", "O 3.159 0.664 2.868", "O 0.616 4.607 2.086", "O 3.171 3.298 2.086", "Zr -0.041 0.173 3.815", "Zr 2.513 2.460 3.814", "O 1.239 1.239 5.179", "O 3.794 1.395 5.178", "O 1.239 3.877 4.751", "O 3.793 4.028 4.751"]}, "notes_on_the_results": {"doubts": ["In PBEsol: The band passes a form that lies at least 55 meV below both its ends (6% of its height), which the values leave out."]}, "run_times": ["r²SCAN+rVV10 relaxation of the unit cell in our DFT code, with starts or steps proposed by the learned potential PET-MAD, and its Berry phases, 2 runs (12 atoms): 42 to 51 s each on 8 vCPUs (AMD EPYC).", "r²SCAN+rVV10 relaxations and elastic bands of a clean wall in our DFT code, with starts or steps proposed by the learned potential PET-MAD and a rough term for long-range fields, 2 runs (132 atoms): 11,907 to 12,723 s each on 16 vCPUs (AMD EPYC 9755, Intel Xeon).", "r²SCAN+rVV10 single points in our DFT code, with a search for lower electronic states (132 atoms): 754 s on 16 vCPUs (Intel Xeon).", "LDA relaxation of the unit cell in our DFT code, with starts or steps proposed by the learned potential PET-MAD, and its Berry phases, 2 runs (12 atoms): 42 to 120 s each on 8 vCPUs (AMD EPYC, Intel Xeon).", "LDA single points in our DFT code, with a search for lower electronic states (132 atoms): 282 s on 16 vCPUs (AMD EPYC).", "HSE06 relaxation of the unit cell in our DFT code, with starts or steps proposed by the learned potential PET-MAD, 2 runs (12 atoms): 51 to 73 s each on 8 vCPUs (AMD EPYC).", "HSE06 single points in our DFT code, with a search for lower electronic states (132 atoms): 2,855 s on 32 vCPUs (AMD EPYC).", "r²SCAN relaxation of the unit cell in our DFT code, with starts or steps proposed by the learned potential PET-MAD, and its Berry phases, 2 runs (12 atoms): 49 to 427 s each on 8 vCPUs (AMD EPYC, Intel Xeon).", "r²SCAN relaxations and elastic bands of a clean wall in our DFT code, with starts or steps proposed by the learned potential PET-MAD and a rough term for long-range fields, 2 runs (132 atoms): 5,553 to 7,298 s each on 16 vCPUs (AMD EPYC).", "r²SCAN single points in our DFT code, with a search for lower electronic states (132 atoms): 806 s on 16 vCPUs (Intel Xeon).", "PBEsol relaxation of the unit cell in our DFT code, with starts or steps proposed by the learned potential PET-MAD, and its Berry phases, 2 runs (12 atoms): 51 to 59 s each on 8 vCPUs (AMD EPYC).", "PBEsol relaxations and elastic bands of a clean wall in our DFT code, with starts or steps proposed by the learned potential PET-MAD and a rough term for long-range fields, 2 runs (132 atoms): 7,433 to 12,526 s each on 16 vCPUs (AMD EPYC, Intel Xeon).", "PBEsol single points in our DFT code, with a search for lower electronic states (132 atoms): 180 s on 16 vCPUs (Intel Xeon)."]}